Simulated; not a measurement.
{"formula": "CrFeRh2", "space_group": "I-4m2", "property": "electric field gradients and quadrupole couplings", "method": {"name": "r²SCAN", "program": "dft", "known_error": "In our tests on 74 crystals, none a known magnet or with a U, 83 quadrupole couplings lay typically 10% from the measured ones, but small ones can be far off, and in four salts with nearly degenerate d orbitals Fe's Mössbauer splittings were mostly 1.6 to 3 times too large."}, "notes": ["The gradients are for atoms at rest. Vzz is the tensor's principal value of largest size. A coupling is the size of eQVzz/h, for the isotope's tabulated quadrupole moment Q (Stone, IAEA, INDC(NDS)-0833, 2021). A site's number counts its element's sites in the structure's order.", "The gradients are those of the magnetic state, whose order, uneven filling of the orbitals or slight distortion can give a site a gradient or an asymmetry that the structure's symmetry forbids. Where it makes a site's atoms differ, the largest is given. An NQR line leaves out the hyperfine field of that order, which would split it.", "The remaining notes are on the crystal's structure and ground state.", "r²SCAN puts the magnetic metals Cr, Fe and Co too low in energy beside many of their compounds, so one that has been made can seem unstable, most of all where that element is among its competing phases.", "r²SCAN can give a metal moments that are too large, or that the real one lacks, and can choose the wrong order."], "caution": "Some of these results are doubtful; see the notes after them.", "structure": {"cell": {"a": 3.742, "c": 7.697}, "sites": [["Cr", "2a", 0, 0, 0], ["Fe", "2c", 0, 0.5, 0.25], ["Rh", "2b", 0, 0, 0.5], ["Rh", "2d", 0, 0.5, 0.75]], "relaxed_in": "r²SCAN", "starting_structure": "a calculated one from the Alexandria database"}, "values": {"sites": {"Cr": {"Vzz_1e21_V_per_m2": 0.84, "asymmetry": 0.0, "Vzz_axis": "along c", "isotope": "53Cr", "quadrupole_coupling_size_MHz": 3.03, "highest_NQR_line_MHz": 1.52}, "Fe": {"Vzz_1e21_V_per_m2": -0.34, "asymmetry": 0.0}, "Rh1": {"Vzz_1e21_V_per_m2": -3.67, "asymmetry": 0.0}, "Rh2": {"Vzz_1e21_V_per_m2": 0.11, "asymmetry": 0.0}}}, "ground_state": {"method": "r²SCAN", "program": "dft", "energy_above_hull_meV_per_atom": 75, "magnetic_order": "ferrimagnetic"}, "notes_on_the_results": {"notes": ["By Löwdin's projections, Cr's d orbitals hold 4.91 electrons, and dxy + dx²−y² − (dxz + dyz)/2 − dz² is 0.00, with z along the axis of Vzz. These counts move charge from anions to cations, so they compare only between sites with like neighbours, and to about 0.03 electron. A positive imbalance makes Vzz more positive, but uneven p orbitals, which aren't counted, often outweigh it.", "At Fe, Rh1 and Rh2, a coarser mesh of k-points may change the gradient by up to a quarter, or by 0.04 × 10²¹ V/m² where it is small.", "The remaining notes are on the crystal's structure and ground state.", "Another structure of this formula, one from OQMD in space group I4/mmm, lies 60 meV per atom below the crystal."]}, "run_times": {"this_property": ["r²SCAN single point with electric field gradients, 2 runs (4 atoms, spin-polarised): 97 s (7,776 k-points) and 2.5 min (18,000 k-points) on 16 vCPUs (Intel Xeon).", "r²SCAN single point (4 atoms, 3,888 k-points, spin-polarised): 2.6 min on 4 vCPUs (Intel Xeon).", "Together these used 77 vCPU-minutes."]}}